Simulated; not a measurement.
{"formula": "Zn(H2PO4)2·2H2O", "space_group": "P2_1/c", "property": "refractive index and optical absorption", "method": {"name": "r²SCAN+rVV10 by independent particles, moved to HSE06's gap, without excitons, local fields, phonons or spin–orbit coupling", "program": "dft", "known_error": "In our tests on 54 crystals with direct gaps over 1.2 eV, it missed the refractive index measured below the gap by 3% on average, while Abbe numbers were about a quarter too high, and absorption near the edge was often only half the measured."}, "notes": ["Local fields would lower the index and the absorption most for light polarised perpendicular to its layers. In our tests on four layered semiconductors, that index less the one within the layers was 0.2 to 0.6 too high, so a large birefringence may be half the real one, and a small one many times too small or of the wrong sign.", "The onsets share the error of HSE06's gap. In our tests on 19 crystals other than halides to which it gave over 6 eV, HSE06 missed the measured gap, mostly an edge of absorption, by 0.65 eV on average, and was usually too narrow.", "The remaining notes are on the crystal's structure and ground state.", "The gap in r²SCAN+rVV10 is typically 20 to 30% too narrow, by our tests."], "caution": "The crystal's structure or ground state is in some doubt; see the notes after the results.", "values": {"refractive_index_at_long_wavelengths": 1.57, "electronic_permittivity": 2.45, "refractive_index_at_589_nm": 1.57, "refractive_index_at_589_nm_by_polarisation": {"perpendicular to the bc plane": 1.55, "along b": 1.58, "along c": 1.6}, "birefringence_at_long_wavelengths": 0.048, "birefringence_at_589_nm": 0.049, "abbe_number": 88, "onset_of_direct_absorption_at_1_per_μm_eV": 8.0, "onset_above_band_gap_eV": 0.95, "onset_of_direct_absorption_at_10_per_μm_eV": 8.83, "direct_absorption_at_589_nm_per_μm": 0, "efficiency_of_an_ideal_solar_cell_0.5_μm_thick_by_direct_absorption_percent": 0.0}, "structure": {"cell": {"a": 5.217, "b": 9.894, "c": 8.601, "beta": 124.42}, "sites": [["Zn", "2a", 0, 0, 0], ["H", "4e", 0.1207, 0.222, 0.5105], ["H", "4e", 0.4063, 0.576, 0.3351], ["H", "4e", 0.4186, 0.0481, 0.7295], ["H", "4e", 0.4605, 0.6103, 0.0996], ["P", "4e", 0.0978, 0.7157, 0.838], ["O", "4e", 0.0159, 0.1678, 0.8581], ["O", "4e", 0.1348, 0.6323, 0.3631], ["O", "4e", 0.1405, 0.1668, 0.6161], ["O", "4e", 0.4145, 0.6426, 0.9764], ["O", "4e", 0.4685, 0.0363, 0.2083]], "relaxed_in": "r²SCAN+rVV10", "starting_structure": "a calculated one from the Materials Project"}, "ground_state": {"method": "r²SCAN+rVV10", "program": "dft", "energy_above_hull_meV_per_atom": 0, "magnetic_order": "none"}, "notes_on_the_results": {"notes": ["Every transition is moved up by 1.44 eV, which makes the least direct gap 7.09 eV, as in HSE06. The band gap in HSE06 is 7.05 eV, and without phonons nothing is absorbed between the two.", "The transition across r²SCAN+rVV10's least direct gap, at Γ, is forbidden or nearly so: its Kane energy 2|p|²/m is under 0.01 eV. The first transition at that point whose mean Kane energy is 1 eV or more lies 1.47 eV higher.", "Direct absorption that is under 1 per μm, but can still matter in a thick piece, begins at the least direct gap of 7.09 eV.", "Some polarisation reaches 1 per μm at 7.98 eV, and at 8.09 eV all of them do, a spread of 0.11 eV. The first polarisation lies at 26° from a and the last along b, 90° apart.", "Up to 14 eV, the mean ε₂, smoothed, has a peak of 3.0 at 12.5 eV.", "The remaining notes are on the crystal's structure and ground state.", "Learned potentials relaxed some other structures of this formula and put them higher, and DFT didn't calculate them, so one may still be lower."]}, "run_times": {"this_property": ["HSE06 single point with band energies (42 atoms, 20 k-points, bands at 6 k-points): 33 s on 16 vCPUs (AMD EPYC).", "r²SCAN+rVV10 single point with independent-particle optics, 2 runs (42 atoms, 48 k-points): 21 s (1 k-point for the optics, 70 empty bands) and 3.4 min (100 empty bands) on 16 vCPUs (AMD EPYC).", "Together these used 69 vCPU-minutes."]}}